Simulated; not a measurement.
{"formula": "LaCuO2", "space_group": "R-3m", "property": "barrier to an ion's migration", "of": {"ion": "Cu", "charge": 1, "mechanism": "vacancy", "path": "the easiest that leads in all three directions"}, "method": {"name": "r²SCAN in a supercell, on paths from nudged elastic bands in the learned potential PET-MAD", "program": "The DFT code, with UPET 0.3.1 and ASE 3.30 for the paths"}, "notes": ["The barrier is the least energy, above the lowest form of one isolated vacancy, at which the hops that were found join into one network in three directions. The energy to make the vacancy, its binding to other defects, and zero-point motion are left out.", "The supercell has 64 atoms and repeats every 10.5 Å, with the crystal's lattice held. The vacancy is made by removing Cu⁺, against a uniform background charge, so no polaron goes with it.", "The potential's own figures and the size corrections come from structures that the learned potential PET-MAD relaxed and DFT didn't. The potential was trained on r²SCAN, and has no notion of charge.", "Each energy has its own size correction, for the strain between the defect and its periodic copies, which the potential finds in a cell of 256 atoms.", "The search follows a limited number of forms and hops, and can miss a lower path.", "Fixed settings of the search for hops, unless a run says otherwise: BFGS relaxes the defect's forms to 0.015 eV/Å or for 150 steps, whichever comes first. Each hop is first relaxed halfway along, in up to 5 of the roomiest ways past the atoms in between. Only hops that may bear on a barrier, and a few more, get a band, by one of those ways. Another way gets one only if its middle lies below that band's top, so a lower way can be missed. A band starts with 5 to 9 images between its ends, and has springs of 1 eV/Å² and the improved tangent. FIRE moves it to 0.3 eV/Å or for 25 steps, and then, with its top image climbing and looser limits for the others, to 0.04 eV/Å or for 80 steps. A band that passes a resting place is split there. A top image that hasn't settled is then moved on its own, by BFGS. A hop is given up if its ends relax to other places, if over 0.12 eV/Å is left on its top image, or if an atom jumps over 2.2 Å between images. In a larger cell BFGS relaxes each form and saddle to 0.01 eV/Å or for 110 steps, with a saddle kept from moving along its band. Any band still running 120 minutes into the search is stopped, and so is any relaxation at 180 minutes.", "Fixed settings of DFT's correction of a hop: it takes up to 10 quasi-Newton steps, which start from the potential's force constants and move no atom over 0.2 Å. They end once the next is predicted to change the energy by under 0.02 eV, or 0.06 after the last that is allowed, and that change is added. A saddle whose first forces reach 0.15 eV/Å (rms) is also tested by a step off it, if any step is left.", "The remaining notes are on the crystal's structure and ground state.", "r²SCAN binds monovalent Cu in oxides too weakly against divalent Cu and the metal, by about 0.1 eV for each Cu atom in our test against measurement. So it makes Cu₂O unstable against CuO and Cu, though the real one is stable.", "r²SCAN puts Cu's and Ag's filled d levels too high, so such a compound's gap is typically 0.8 to 1.5 eV too narrow, and can close."], "caution": "Some of these results are doubtful; see the notes after them.", "structure": {"cell": {"a": 3.853, "c": 16.889}, "sites": [["La", "3a", 0, 0, 0], ["Cu", "3b", 0, 0, 0.5], ["O", "6c", 0, 0, 0.3937]], "relaxed_in": "r²SCAN", "starting_structure": "a measured one from the Crystallography Open Database"}, "values": {"barrier_in_all_three_directions_eV": 4.53, "hops_calculated_in_DFT": [{"between": "two Cu sites", "length_Å": 6.05, "direction": "along ⟨−1 1 1⟩", "saddle_above_the_lowest_form_eV": 4.53}], "neighbours_of_the_moving_ion": {"at_the_limiting_saddle": "2 O at 1.79 Å and 2 La at 2.61 Å", "nearest_other_atom_there": "O at 3.09 Å", "nearest_O_there_had_they_not_moved": "1.51 Å", "nearest_O_when_it_is_on_its_lattice_site": "2 at 1.79 Å"}, "size_correction_in_the_barrier_eV": 0.06, "by_the_learned_potential_alone": {"barrier_in_all_three_directions_eV": 4.35, "energies_along_the_limiting_hop_without_size_correction_eV": [0.0, 0.46, 2.09, 2.64, 3.95, 4.3, 4.08, 3.1, 2.2, 0.56, 0.0], "limiting_hop_bows_by_Å": 1.2}}, "ground_state": {"method": "r²SCAN", "program": "dft", "energy_above_hull_meV_per_atom": 19, "magnetic_order": "none"}, "notes_on_the_results": {"notes": ["For the vacancy, DFT's energy is that of a structure which the potential relaxed and DFT didn't, since DFT's forces on it were already small. The search tries no hop longer than 6.3 Å, and the 4.53 eV hop is nearly that long, so it may have missed a lower path.", "On the potential's vacancy and saddle, r²SCAN found forces of 0.11 eV/Å (rms). Relaxing the saddle in r²SCAN moved atoms by up to 0.05 Å. That took 1 step for the saddle.", "Of 2 candidate hops, the potential has a finished band for each. With no correction for the cell's size, it has the limiting hop's top at 4.30 eV. The lowest hop that this calculation left to the potential is one of 3.85 Å along a, with its top at 1.92 eV.", "The easiest path, which crosses the crystal in the ab plane, takes 1.55 eV, by a calculation that rests partly on structures which only the potential relaxed.", "The potential's own barrier is rough, as any over 3 eV is, since a potential learns few cells that are so squeezed.", "In the supercell the potential has 1.92 eV for the saddle that limits its own easiest path, and on the same structures, with no atom moved, a second potential, PET-OMat, has 1.73 eV."]}, "run_times": {"this_property": ["The learned potential PET-MAD, relaxations and nudged elastic bands for a vacancy's hops, then single points of the smaller cell in PET-OMat (63 atoms, at least 2 paths, minima and saddles relaxed again with 255 atoms): 10 min on 16 vCPUs (Intel Xeon).", "The learned potential PET-MAD, finite-difference Hessian to precondition DFT's steps, 2 runs (63 atoms): 46 to 73 s each on 4 vCPUs.", "r²SCAN single point, 3 runs (63 atoms, 1 k-point, charged cell): 21 to 29 s each on 4 vCPUs (AMD EPYC), summing to 75 s.", "Together these used 2.9 vCPU-hours."]}}